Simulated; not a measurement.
{"material": "amorphous SiO₂/largely crystalline HfO₂ with an oxide layer of 75% Ga and 25% W", "family": "dipole layers between amorphous silica and largely crystalline hafnia", "design": {"dopant": "W", "codopant": "Ga", "share": 75}, "added_cations_1e14_per_cm2": {"Ga": 5.44, "W": 1.81}, "method": "Learned potentials made this structure. NEP89 quenched the two films, and PET-MAD relaxed them, and then, with every mass set to 25 u, melted the middle of the stack at 5000 K, held it at 3200 K for 4.5 ps, cooled it to 1400 K in 9 ps and then to 100 K, and relaxed it. r²SCAN at 500 eV (PAW, Γ point, dipole correction) then relaxed it for up to 12 steps, towards 0.12 eV/Å. Atoms tagged 0 stayed where the potentials put them, and those tagged 2 moved as one body. The undoped stacks' and crystalline oxides' values were calculated beforehand in the DFT code, with the same PAW files. A threshold shift is the vacuum step of a blank, which is the same stack with a layer of HfO₂, less this stack's.", "check_against_measurements": "This method missed its check: for six elements, differences between mean shifts were 0.32 V off, where 0.25 was allowed and predicting no change gives 0.44. That supports a large change's direction, and not its size. The other quantities are unchecked. No measured shift was compared for Ga. No measured shift was compared for W.", "limits": "There is no silicon channel, gate metal or fixed charge, and the layer was put at the interface by hand. The potentials have no explicit long-range electrostatics. PET-MAD's energies favour large dipoles more than r²SCAN's do, so it probably exaggerates differences between layers. The slab's free faces can set its gap. The melt's height is fixed by an assumed volume for each oxide, which the added thickness mostly repeats.", "note": "This is one small glass. Its step scatters from glass to glass by 0.6 to 1.2 V, depending on the layer, so only the mean of many is a prediction. A state's shares are as the DFT code divides it among the atoms, and another division would give other shares.", "zero_of_the_shifts": "The blank only adds HfO₂ to HfO₂, which should shift nothing, yet its vacuum step lies 0.26 ± 0.05 V from that of the stack with no layer, for an unknown cause. So the zero of these shifts is unsure by about that much, and those from the blank were mostly more negative than the measured ones.", "threshold_shift_of_all_cells_V": {"mean": 0.185, "standard_error": 0.071, "cells": 127, "mean_from_the_stack_with_no_layer": 0.453}, "r2SCAN": {"vacuum_step_hafnia_less_silica_eV": 1.092, "slab_gap_eV": 2.596, "highest_filled_state_shares": {"O": 0.95, "Si": 0.0, "Hf": 0.05, "Ga": 0.0, "W": 0.0}, "lowest_empty_state_shares": {"O": 0.43, "Si": 0.02, "Hf": 0.02, "Ga": 0.01, "W": 0.52}, "threshold_shift_V": -2.147, "largest_force_left_eV_per_angstrom": 1.276, "dopants": {"Ga": {"effective_coordination_number": 3.98, "oxygen_bond_angstrom": 1.843, "share_of_its_oxygens_on_Si": 0.3, "share_of_its_oxygens_on_Hf": 0.65}, "W": {"effective_coordination_number": 3.86, "oxygen_bond_angstrom": 1.785, "share_of_its_oxygens_on_Si": 0.25, "share_of_its_oxygens_on_Hf": 0.25}}, "Si_O_Si_bridges": 43, "oxygens_on_one_Si": 10, "O_O_bonds": 0}, "structure_from_the_learned_potentials": {"cell_angstrom": [10.5, 10.5, 29.0], "elements": "O Si O O O Si Si Si Si O O Si O O Si O O Si O O O Si O O O O O Si Si Si O O O O O Si O Si O Si O O O Si Si O O O Si Si O O Si O Si O O O O O O Si O O Si O O O O O O Si Hf O O Hf O Hf O Hf O O Hf O Hf O O O O O Hf Hf Hf O O Hf O O O Hf O Hf O Hf O O O O Hf Hf Hf Hf O Hf O O O Hf O O O O O Hf O Hf O O O O Hf O O O O Hf O O O O O Hf O O O Ga O O O Ga O Ga Ga O O O O O Ga O O W O W O O Ga", "tags": "00010110100001111010110111100011010001011100000110011110100001100101011122221121112222111111222122112222111122111222211221212211111221112122221111111111111111111111111", "positions_angstrom": [[9.705, 2.914, 5.212], [5.353, 4.503, 6.623], [2.316, 9.972, 5.737], [3.864, 3.952, 10.995], [0.91, 6.389, 7.553], [8.542, 8.177, 12.025], [5.04, 0.28, 11.874], [0.956, 6.766, 5.953], [0.087, 6.485, 10.83], [6.154, 0.969, 7.818], [7.594, 1.298, 5.65], [10.492, 2.656, 8.362], [0.578, 3.699, 7.267], [6.521, 6.248, 9.94], [4.223, 3.177, 12.437], [1.412, 7.019, 10.017], [1.871, 9.978, 10.337], [9.18, 1.547, 5.989], [5.394, 0.085, 10.242], [6.654, 5.392, 6.244], [7.944, 1.888, 11.341], [2.268, 9.747, 11.919], [1.204, 1.643, 8.74], [1.442, 0.16, 12.951], [6.298, 0.204, 12.903], [5.532, 3.834, 17.657], [7.664, 7.129, 12.887], [7.882, 5.614, 7.249], [3.874, 9.891, 6.274], [2.011, 6.292, 8.738], [10.06, 7.612, 11.87], [9.304, 6.263, 9.844], [5.508, 2.968, 6.106], [0.548, 5.106, 11.439], [10.183, 0.298, 5.639], [0.75, 9.684, 6.202], [4.953, 0.424, 5.571], [7.918, 7.056, 9.544], [9.308, 1.839, 7.587], [3.646, 3.618, 9.445], [9.965, 0.429, 10.145], [10.405, 2.366, 12.093], [0.666, 5.363, 5.13], [6.073, 1.426, 6.253], [3.725, 6.947, 6.436], [9.153, 5.271, 6.404], [5.13, 4.514, 8.244], [2.496, 4.656, 8.965], [9.481, 1.85, 10.815], [10.303, 4.247, 5.946], [4.221, 5.457, 5.978], [9.774, 3.064, 9.749], [0.841, 0.112, 9.232], [8.837, 1.205, 14.007], [6.401, 4.749, 9.375], [3.804, 10.355, 7.838], [6.347, 3.573, 10.406], [2.442, 7.147, 5.5], [4.506, 8.368, 6.199], [0.769, 9.697, 7.836], [0.193, 8.203, 5.736], [7.738, 0.006, 13.781], [8.611, 9.59, 12.728], [7.91, 7.113, 7.9], [4.909, 0.551, 8.787], [2.024, 8.216, 12.548], [7.689, 4.542, 8.47], [4.069, 2.13, 9.011], [3.37, 6.848, 8.032], [3.886, 9.67, 12.102], [7.918, 8.349, 10.501], [7.105, 3.239, 11.825], [0.95, 6.409, 23.431], [0.941, 2.407, 21.863], [0.949, 4.932, 22.047], [4.447, 1.155, 23.444], [7.83, 8.807, 17.838], [9.172, 8.652, 16.364], [2.699, 5.259, 23.863], [0.969, 8.479, 19.29], [3.142, 3.606, 13.536], [6.433, 1.658, 15.856], [6.197, 3.819, 22.337], [6.199, 0.007, 23.87], [0.946, 1.152, 23.443], [7.945, 10.186, 22.049], [6.627, 0.813, 19.104], [0.258, 8.391, 17.477], [3.361, 8.707, 19.698], [8.544, 6.877, 15.503], [1.841, 4.166, 15.0], [4.444, 3.225, 19.583], [7.948, 6.408, 23.434], [4.444, 7.656, 21.856], [0.947, 10.187, 22.042], [0.971, 1.731, 19.821], [2.696, 2.449, 23.818], [7.943, 2.409, 21.858], [2.511, 3.323, 20.273], [7.204, 0.427, 17.15], [6.2, 7.698, 23.811], [7.947, 1.157, 23.442], [4.448, 10.184, 22.055], [2.697, 3.817, 22.342], [9.64, 3.81, 20.153], [5.246, 9.855, 17.324], [5.647, 7.781, 14.982], [6.429, 6.403, 19.769], [6.197, 9.07, 22.339], [9.696, 9.073, 22.328], [4.794, 10.223, 19.245], [9.847, 2.273, 16.609], [7.563, 9.713, 15.185], [4.448, 6.403, 23.438], [2.691, 7.701, 23.809], [9.69, 2.453, 23.82], [7.943, 7.658, 21.849], [0.103, 5.063, 18.773], [0.299, 4.819, 16.689], [9.698, 5.264, 23.861], [4.447, 4.932, 22.048], [3.937, 5.205, 19.211], [9.698, 7.704, 23.799], [4.609, 6.989, 19.813], [4.444, 2.405, 21.858], [2.696, 9.07, 22.334], [9.307, 0.343, 16.703], [0.54, 2.715, 18.113], [1.348, 6.455, 19.27], [6.298, 3.446, 20.295], [7.952, 7.677, 19.578], [9.699, 0.009, 23.859], [6.198, 5.257, 23.862], [9.588, 1.142, 20.046], [1.49, 10.44, 19.314], [8.044, 2.298, 19.789], [2.693, 0.007, 23.862], [6.07, 8.89, 20.202], [7.947, 4.936, 22.046], [0.95, 7.658, 21.845], [6.194, 2.45, 23.813], [9.696, 3.821, 22.342], [3.912, 1.435, 19.008], [6.357, 5.025, 15.258], [8.544, 3.684, 15.733], [4.366, 5.223, 17.366], [4.135, 1.611, 12.017], [0.785, 2.292, 15.039], [0.261, 8.588, 14.791], [9.953, 4.198, 12.526], [3.102, 8.821, 15.387], [4.665, 8.426, 16.389], [0.154, 1.264, 13.622], [9.686, 8.682, 20.208], [9.058, 6.248, 18.716], [0.005, 4.802, 14.115], [3.089, 4.466, 16.382], [8.153, 4.333, 12.325], [9.405, 5.3, 15.569], [8.114, 2.395, 17.767], [5.831, 3.236, 12.827], [6.411, 6.419, 14.129], [2.059, 6.311, 14.652], [1.863, 8.016, 14.37], [4.554, 7.06, 17.57], [5.207, 5.985, 12.999], [6.772, 3.38, 16.351]]}, "structure_after_r2SCAN": {"cell_angstrom": [10.5, 10.5, 29.0], "elements": "O Si O O O Si Si Si Si O O Si O O Si O O Si O O O Si O O O O O Si Si Si O O O O O Si O Si O Si O O O Si Si O O O Si Si O O Si O Si O O O O O O Si O O Si O O O O O O Si Hf O O Hf O Hf O Hf O O Hf O Hf O O O O O Hf Hf Hf O O Hf O O O Hf O Hf O Hf O O O O Hf Hf Hf Hf O Hf O O O Hf O O O O O Hf O Hf O O O O Hf O O O O Hf O O O O O Hf O O O Ga O O O Ga O Ga Ga O O O O O Ga O O W O W O O Ga", "tags": "00010110100001111010110111100011010001011100000110011110100001100101011122221121112222111111222122112222111122111222211221212211111221112122221111111111111111111111111", "positions_angstrom": [[9.705, 2.914, 5.212], [5.353, 4.503, 6.623], [2.316, 9.972, 5.737], [3.842, 3.855, 10.962], [0.91, 6.389, 7.553], [8.501, 8.226, 12.041], [4.989, 0.134, 11.839], [0.956, 6.766, 5.953], [0.035, 6.548, 10.826], [6.154, 0.969, 7.818], [7.594, 1.298, 5.65], [10.492, 2.656, 8.362], [0.578, 3.699, 7.267], [6.492, 6.255, 9.906], [4.148, 2.969, 12.352], [1.387, 7.002, 9.998], [1.872, 9.892, 10.274], [9.18, 1.547, 5.989], [5.394, 0.024, 10.204], [6.654, 5.392, 6.244], [7.89, 1.792, 11.27], [2.268, 9.529, 11.842], [1.204, 1.643, 8.74], [1.403, -0.111, 12.868], [6.184, 0.065, 12.906], [5.526, 3.134, 17.292], [7.797, 7.025, 12.85], [7.882, 5.614, 7.249], [3.874, 9.891, 6.274], [2.011, 6.292, 8.738], [10.066, 7.782, 11.748], [9.254, 6.28, 9.851], [5.508, 2.968, 6.106], [0.439, 5.157, 11.458], [10.183, 0.298, 5.639], [0.75, 9.684, 6.202], [4.953, 0.424, 5.571], [7.88, 7.094, 9.556], [9.308, 1.839, 7.587], [3.604, 3.573, 9.424], [9.941, 0.366, 10.068], [10.348, 2.211, 12.045], [0.666, 5.363, 5.13], [6.073, 1.426, 6.253], [3.725, 6.947, 6.436], [9.153, 5.271, 6.404], [5.13, 4.514, 8.244], [2.495, 4.65, 8.94], [9.426, 1.753, 10.762], [10.303, 4.247, 5.946], [4.221, 5.457, 5.978], [9.746, 3.023, 9.747], [0.851, 0.093, 9.225], [8.928, 0.945, 14.192], [6.4, 4.751, 9.379], [3.804, 10.355, 7.838], [6.344, 3.555, 10.378], [2.442, 7.147, 5.5], [4.506, 8.368, 6.199], [0.769, 9.697, 7.836], [0.193, 8.203, 5.736], [7.554, -0.078, 13.987], [8.473, 9.636, 12.753], [7.91, 7.113, 7.9], [4.909, 0.551, 8.787], [2.076, 7.964, 12.413], [7.689, 4.542, 8.47], [4.076, 2.117, 8.948], [3.37, 6.848, 8.032], [3.881, 9.474, 12.003], [7.852, 8.384, 10.5], [7.039, 3.114, 11.792], [0.973, 5.613, 23.169], [0.964, 1.61, 21.601], [0.972, 4.136, 21.785], [4.471, 0.359, 23.182], [7.826, 8.23, 17.645], [9.228, 8.142, 16.198], [2.722, 4.462, 23.601], [1.026, 7.884, 19.078], [3.059, 3.373, 13.419], [6.731, 1.025, 15.294], [6.22, 3.022, 22.075], [6.223, -0.79, 23.608], [0.969, 0.355, 23.181], [7.969, 9.389, 21.787], [6.635, 0.079, 18.989], [0.317, 7.78, 17.247], [3.31, 8.065, 19.579], [8.478, 6.372, 15.346], [1.774, 3.795, 14.941], [4.444, 2.579, 19.31], [7.971, 5.611, 23.172], [4.467, 6.859, 21.594], [0.971, 9.391, 21.78], [0.919, 1.129, 19.514], [2.719, 1.652, 23.556], [7.966, 1.612, 21.596], [2.514, 2.637, 19.982], [7.17, -0.26, 17.005], [6.223, 6.902, 23.549], [7.97, 0.36, 23.18], [4.472, 9.387, 21.792], [2.721, 3.02, 22.08], [9.671, 3.081, 19.908], [5.228, 9.298, 17.158], [5.601, 7.267, 14.771], [6.461, 5.69, 19.44], [6.22, 8.274, 22.077], [9.72, 8.276, 22.066], [4.768, 9.604, 19.125], [9.75, 1.623, 16.354], [7.524, 9.23, 15.098], [4.471, 5.606, 23.176], [2.714, 6.904, 23.546], [9.713, 1.656, 23.558], [7.966, 6.862, 21.587], [0.151, 4.453, 18.587], [0.417, 4.543, 16.547], [9.722, 4.467, 23.599], [4.47, 4.135, 21.786], [4.002, 4.558, 18.942], [9.721, 6.907, 23.536], [4.66, 6.347, 19.563], [4.467, 1.608, 21.596], [2.719, 8.273, 22.072], [9.331, -0.31, 16.602], [0.462, 2.186, 17.802], [1.378, 5.859, 19.044], [6.299, 2.74, 20.014], [7.963, 6.99, 19.337], [9.722, -0.788, 23.597], [6.221, 4.46, 23.6], [9.578, 0.436, 19.688], [1.521, 9.862, 19.028], [8.049, 1.625, 19.547], [2.716, -0.79, 23.6], [6.052, 8.135, 19.92], [7.97, 4.139, 21.784], [0.973, 6.861, 21.583], [6.218, 1.653, 23.55], [9.719, 3.024, 22.08], [3.992, 0.801, 18.68], [6.441, 4.54, 15.052], [8.603, 3.241, 15.772], [4.481, 4.65, 17.124], [4.005, 1.426, 11.87], [0.809, 1.92, 14.942], [0.225, 8.156, 14.595], [9.912, 4.076, 12.438], [3.067, 8.417, 15.29], [4.649, 7.887, 16.197], [0.131, 0.998, 13.497], [9.714, 7.975, 19.95], [9.059, 5.579, 18.423], [-0.043, 4.457, 14.065], [3.112, 3.984, 16.229], [8.08, 4.17, 12.402], [9.407, 4.86, 15.567], [7.952, 1.658, 17.483], [5.756, 2.929, 12.74], [6.6, 6.018, 13.998], [2.083, 5.939, 14.439], [1.861, 7.642, 14.215], [4.584, 6.498, 17.349], [5.59, 5.565, 12.685], [6.787, 2.82, 15.985]]}, "run_times": ["melt and quench of 2 cells with the learned potential PET-MAD, 64 runs (167 atoms): 2,090 to 6,713 s each on 4 vCPUs (AMD EPYC, Intel Xeon).", "r²SCAN relaxation, 127 runs (167 atoms): 114 to 1,337 s each on 16 vCPUs (AMD EPYC, Intel Xeon).", "HSE06 single point, 4 runs (167 atoms): 432 to 1,443 s each on 16 vCPUs (AMD EPYC, Intel Xeon)."]}